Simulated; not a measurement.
{"formula": "B4O5F2", "space_group": "C2/m", "property": "effective masses", "method": {"name": "r²SCAN+rVV10 without spin–orbit coupling or phonons, as the bare bands' conductivity masses, averaged over each edge's carriers at 300 K", "program": "The DFT code and BoltzTraP2 26.3.1", "known_error": "In our tests against HSE06 with spin–orbit coupling, r²SCAN's mean masses were 8% off for the electrons of 12 semiconductors and 13% off for the holes of nine, which were mostly too light."}, "notes": ["A carrier's mass is the harmonic mean over directions.", "The distance to the next band is the least at one k-point, among the states within 0.1 eV of the edge.", "Values are capped at 50 mₑ. A heavier mass is only rough, and the interpolation's noise can make it far too light.", "Coordinates of k are in the reciprocal axes of the conventional cell.", "The remaining notes are on the crystal's structure and ground state.", "The gap in r²SCAN+rVV10 is typically 20 to 30% too narrow, by our tests."], "structure": {"cell": {"a": 10.336, "b": 4.72, "c": 6.924, "beta": 133.95}, "sites": [["B", "4i", 0.0323, 0, 0.8412], ["B", "4i", 0.4807, 0, 0.7446], ["O", "2a", 0, 0, 0], ["O", "8j", 0.0526, 0.2495, 0.7635], ["F", "4i", 0.3299, 0, 0.6958]], "relaxed_in": "r²SCAN+rVV10", "starting_structure": "a calculated one from the Alexandria database"}, "values": {"electron_mass_mₑ": 1.0, "electron_masses_by_direction_mₑ": {"along b": 0.6, "at 8° from a": 1.1, "at 8° from the normal to the ab plane": 2.5}, "electron_density_of_states_mass_mₑ": 1.2, "effective_density_of_conduction_states_at_300_K_per_cm3": 3.1e+19, "conduction_bottom_at": "zone-boundary point k = (1, 0, −0.5)", "distance_to_the_next_conduction_band_eV": 1.45, "hole_mass_mₑ": 2.2, "hole_masses_by_direction_mₑ": {"along c": 1.4, "along b": 1.5, "normal to the bc plane": "over 50"}, "hole_density_of_states_mass_mₑ": 5.6, "effective_density_of_valence_states_at_300_K_per_cm3": 3.3e+20, "valence_top_at": "zone-boundary point k = (0, 0, 0.5)", "distance_to_the_next_valence_band_eV": 0.41}, "ground_state": {"method": "r²SCAN+rVV10", "program": "dft", "energy_above_hull_meV_per_atom": 74, "magnetic_order": "none"}, "notes_on_the_results": {"notes": ["Holes, whose edge lies at the zone-boundary point k = (0, 0, 0.5): 1.42 mₑ along c, 1.53 along b and 1000 normal to the bc plane, with a harmonic mean of 2.21. Their density-of-states mass, with all bands and valleys, is 5.61 mₑ. At the edge's own wavevector, the next band lies 0.63 eV lower. Among the states within 0.1 eV of the edge, that vertical distance falls to about 0.41 eV."]}, "run_times": {"this_property": ["r²SCAN+rVV10 single point with band energies, 5 runs (11 atoms, 75 k-points): from 6 s (bands at 140 k-points) to 9 s (bands at 320 k-points) on 16 vCPUs (AMD EPYC), summing to 41 s.", "r²SCAN+rVV10 single point with band energies (11 atoms, 75 k-points, bands at 1 k-point): 5 s on 4 vCPUs (AMD EPYC).", "BoltzTraP2, band interpolation and Boltzmann transport (11 atoms, 3 bands, 657 irreducible k-points): 11 s on 4 vCPUs (Intel Xeon).", "Together these used 12 vCPU-minutes."]}}